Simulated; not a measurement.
{"formula": "Rb4KF6", "space_group": "R-3c", "property": "electric field gradients and quadrupole couplings", "method": {"name": "r²SCAN", "program": "dft", "known_error": "In our tests on 74 crystals, none a known magnet or with a U, 83 quadrupole couplings lay typically 10% from the measured ones, but small ones can be far off, and in four salts with nearly degenerate d orbitals Fe's Mössbauer splittings were mostly 1.6 to 3 times too large."}, "notes": ["The gradients are for atoms at rest. Vzz is the tensor's principal value of largest size. A coupling is the size of eQVzz/h, for the isotope's tabulated quadrupole moment Q (Stone, IAEA, INDC(NDS)-0833, 2021). A site's number counts its element's sites in the structure's order.", "The gradients are those of the magnetic state, whose order, uneven filling of the orbitals or slight distortion can give a site a gradient or an asymmetry that the structure's symmetry forbids. Where it makes a site's atoms differ, the largest is given. An NQR line leaves out the hyperfine field of that order, which would split it.", "The remaining notes are on the crystal's structure and ground state.", "r²SCAN can give a metal moments that are too large, or that the real one lacks, and can choose the wrong order."], "caution": "Some of these results are doubtful; see the notes after them.", "structure": {"cell": {"a": 10.797, "c": 13.74}, "sites": [["Rb", "6a", 0, 0, 0.25], ["Rb", "18e", 0.3736, 0, 0.25], ["K", "6b", 0, 0, 0], ["F", "36f", 0.0195, 0.1971, 0.3894]], "relaxed_in": "r²SCAN", "starting_structure": "a calculated one from the Alexandria database"}, "values": {"sites": {"Rb1": {"Vzz_1e21_V_per_m2": -3.39, "asymmetry": 0.0, "isotope": "87Rb", "quadrupole_coupling_size_MHz": 10.9, "highest_NQR_line_MHz": 5.47}, "Rb2": {"Vzz_1e21_V_per_m2": 3.19, "asymmetry": 0.35, "isotope": "87Rb", "quadrupole_coupling_size_MHz": 10.3, "highest_NQR_line_MHz": 5.26}, "K": {"Vzz_1e21_V_per_m2": -0.09, "asymmetry": 0.0, "Vzz_axis": "along c", "isotope": "39K", "quadrupole_coupling_size_MHz": 0.131, "highest_NQR_line_MHz": 0.066}, "F": {"Vzz_1e21_V_per_m2": 7.82, "asymmetry": 0.13}}}, "ground_state": {"method": "r²SCAN", "program": "dft", "energy_above_hull_meV_per_atom": 66, "magnetic_order": "ferromagnetic", "kind_of_order_is_decided_in_this_method": false}, "notes_on_the_results": {"notes": ["At Rb1, Rb2 and F, a coarser mesh of k-points may change the gradient by up to a quarter, or by 0.04 × 10²¹ V/m² where it is small.", "The remaining notes are on the crystal's structure and ground state.", "The magnetic order is undecided, since the lowest states are too close to rank with confidence.", "The ground state's Fermi level lies less than 0.1 eV below a gap of about 6.7 eV, with 2 holes between them for every 22 atoms. The crystal's carriers and moments are those of holes in its anions' p bands. A functional without exact exchange spreads such holes too far, and so can a hybrid on the same symmetric structure. A real crystal would probably trap them, on single anions or in bonds between two, and not be a magnetic metal."]}, "run_times": {"this_property": ["r²SCAN single point with electric field gradients, 2 runs (22 atoms, spin-polarised): 39 s (200 k-points) and 91 s (500 k-points) on 16 vCPUs (Intel Xeon)."]}}